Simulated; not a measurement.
{"formula": "Er3CuSiS7", "space_group": "P6_3", "property": "electronic permittivity and Born charges", "method": {"name": "HSE06 perturbation theory, with the ions held, on the structure from r²SCAN", "program": "our DFT code", "known_error": "In our tests of HSE06 on 19 crystals without moments, the electronic permittivity was typically 2% from the measured one, and at worst 35% too low, but no tested crystal had 4f in the core."}, "notes": ["The indices and the reflectance, at normal incidence, hold well below the gap and above the vibrations, and the polarisability is by Clausius and Mossotti's relation. A single permittivity is a mean over directions, and the single index and the reflectance follow from the mean electronic permittivity. The principal indices are listed lowest first, and the birefringence is their spread.", "Tensors have x along a and y in the plane of a and b, and a Born tensor is that of the atom at its site's listed position, with a row for each direction of the field. An element's sites are numbered in the structure's order.", "The structure's stability wasn't tested in HSE06.", "The remaining notes are on the crystal's structure and ground state.", "Er is calculated as trivalent, with its 4f electrons held in the core, so their moment and levels are left out. Its PAW file is pslibrary's, regenerated with an added f projector that was set by agreement with VASP.", "r²SCAN puts Cu's and Ag's filled d levels too high, so such a compound's gap is typically 0.6 to 1.1 eV too narrow, and can close."], "caution": "Some of these results are doubtful; see the notes after them.", "structure": {"cell": {"a": 9.769, "c": 5.693}, "sites": [["Er", "6c", 0.1323, 0.358, 0], ["Cu", "2a", 0, 0, 0.4436], ["Si", "2b", "1/3", "2/3", 0.5891], ["S", "2b", "1/3", "2/3", 0.2196], ["S", "6c", 0.0982, 0.259, 0.4634], ["S", "6c", 0.1048, 0.581, 0.7393]], "relaxed_in": "r²SCAN", "starting_structure": "a calculated one from the Materials Project"}, "values": {"electronic_permittivity": 6.53, "refractive_index": 2.55, "principal_refractive_indices": [2.526, 2.569, 2.569], "birefringence": 0.044, "reflectance_below_the_gap": 0.191, "electronic_polarisability_Å3_per_formula_unit": 36.4, "electronic_permittivity_tensor": [[6.6, 0, 0], [0, 6.6, 0], [0, 0, 6.38]], "born_charges_e": [{"site": "Er", "mean": 3.97, "tensor": [[3.4, -0.15, -0.3], [-0.04, 4.74, -0.47], [-0.21, -0.08, 3.76]]}, {"site": "Cu", "mean": 0.34, "tensor": [[0.25, -0.02, 0], [0.02, 0.25, 0], [0, 0, 0.5]]}, {"site": "Si", "mean": 2.93, "tensor": [[2.75, 0.18, 0], [-0.18, 2.75, 0], [0, 0, 3.29]]}, {"site": "S1", "mean": -2.11, "tensor": [[-1.87, -0.06, 0], [0.06, -1.87, 0], [0, 0, -2.59]]}, {"site": "S2", "mean": -2.27, "tensor": [[-2.73, -0.13, -0.09], [-0.24, -1.59, 0.18], [0, 0.17, -2.49]]}, {"site": "S3", "mean": -2.08, "tensor": [[-2.47, 0.15, -0.02], [0.22, -2.1, 0.18], [-0.15, 0.14, -1.68]]}]}, "ground_state": {"method": "r²SCAN", "program": "our DFT code", "energy_above_hull_meV_per_atom": 0, "magnetic_order_without_4f_moments": "none"}, "notes_on_the_results": {"notes": ["The field's k-mesh was a little too coarse. So HSE06's response is corrected by two thirds of the change that r²SCAN shows from that mesh to a converged one, since HSE06's electronic permittivity changed by about that share in our tests. Uncorrected, the mean electronic permittivity is 6.42."]}, "run_times": {"this_property": ["Our DFT code, HSE06 single point (24 atoms, 12 k-points): 46 s on 16 vCPUs (AMD EPYC).", "Our DFT code, HSE06 DFPT permittivity and Born charges with their ground state (24 atoms, 12 k-points): 10 min on 32 vCPUs (Intel Xeon).", "Our DFT code, r²SCAN DFPT permittivity and Born charges with their ground state, 2 runs (24 atoms): 2.6 min (12 k-points) and 9.2 min (45 k-points, 288-point k-mesh for the field's response in a reduced basis) on 16 vCPUs (Intel Xeon).", "Together these used 8.7 vCPU-hours."]}}